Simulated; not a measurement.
{"material": "amorphous Ge₁₈Sb₉Se₇₃", "family": "chalcogenide glasses", "design": {"Ge": 18, "As": 0, "Sb": 9, "Si": 0, "Ga": 0, "chalcogens": {"Se": 100}}, "nominal_atomic_percent": {"Ge": 18, "Sb": 9, "Se": 73.0}, "method": "A learned potential (a NEP fitted to r²SCAN-D3) cooled 16 melts of about 400 atoms from 1400 K at 0.5 K/ps in LAMMPS. The melts were cooled under 0.1 GPa, which was then released. The densities and neighbours are the potential's, at 300 K, over the 16 that stayed amorphous. The mean coordination counts an atom's neighbours, which lie within 1.18 times the sum of the covalent radii. The neighbours are counted in the same way. The rest are means over small cells, which the potential quenched faster. r²SCAN-D3 in the DFT code relaxed the atoms without spin, in a cell whose volume the potential had set, and HSE06 was run on the result. A gap lies between a cell's highest filled and lowest empty levels at Γ. The gap without tail states leaves about four orbitals per hundred atoms out of each band. The formation energy is from the elements' crystals, with no correction. The quench is many orders of magnitude faster than any real melt's, and the glass has no hydrogen or pores, so a deposited film may be denser or lighter. This composition may crystallise or unmix when it is really melted. In tests r²SCAN-D3 lowered the potential's resting cells by 20 to 75 meV/atom, so the potential's structures are approximate.", "check_against_measurements": {"summary": "This method's density was compared with 44 bulk chalcogenide glasses. It was 5% low on average and 12% low at worst, and a change between any two was off by 4.4% (root mean square). Between like glasses of one series it did no better than keeping the volume of an atom constant. The error follows the composition, for a reason that is unchecked. Ge–As–Se glasses with at most 25% Ge and at least 60% Se were 6 to 10% too light and GeS₂ 12%, while selenides with 33 to 40% Ge were within 2%, glasses with Ga within about 3%, and tellurides 0 to 5% too light. The number density is the same quantity over the known mean mass, so it has the same errors. No deposited film was compared, and nor was any gap, formation energy or coordination number.", "properties": {"density": {"bar": "met", "least_change_taken_as_resolved": "13%"}, "number density": {"bar": "met", "least_change_taken_as_resolved": "13%"}}}, "density_g_per_cm3": {"mean": 4.26, "standard_error": 0.01}, "atoms_per_nm3": {"mean": 31.411, "standard_error": 0.076}, "formation_energy_ev_per_atom": {"mean": -0.131, "standard_error": 0.003}, "each_glass_density_g_per_cm3": [4.298, 4.229, 4.242, 4.31, 4.295, 4.299, 4.18, 4.256, 4.323, 4.236, 4.259, 4.274, 4.286, 4.204, 4.268, 4.21], "small_cells": {"asked": 6, "relaxed": 6, "with_hse06": 6, "whose_relaxation_ended_early": 0, "with_crystalline_order": 0}, "run_times": ["a learned potential's quench at 0.5 K/ps in LAMMPS, 4 melts to a run, 4 runs (400 atoms): 6,714 to 7,541 s each on 4 vCPUs (AMD EPYC).", "a learned potential's quench of 6 small cells in LAMMPS (81 atoms): 173 s on 4 vCPUs (Intel Xeon).", "r²SCAN-D3 relaxation, 6 runs (79 to 81 atoms): 174 to 942 s each on 16 vCPUs (AMD EPYC, Intel Xeon).", "r²SCAN-D3 single point, 6 runs (79 to 81 atoms): 16 to 29 s each on 16 vCPUs (AMD EPYC, Intel Xeon).", "HSE06 single point, 6 runs (79 to 81 atoms): 31 to 87 s each on 16 vCPUs (AMD EPYC, Intel Xeon)."]}